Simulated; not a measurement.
{"formula": "TlGa2I3", "space_group": "I4/mmm", "property": "relaxed structure and formation energy", "method": {"name": "r²SCAN+rVV10", "program": "our DFT code"}, "notes": ["A learned potential took the relaxation's first steps, and DFT finished it. No distortion of lower symmetry was looked for, except any that an order of spins or orbitals brings, so the crystal may be unstable against one.", "The values with spin–orbit coupling rest on a further run, with no atom moved. All the others leave it out. In our tests on six compounds, our DFT code and VASP differed by 0.01 eV per atom on average in the coupling's effect on the formation energy.", "The hull is built from a list of measured and predicted phases of these elements, in the same method. Most of those were relaxed by a learned potential and then loosely by DFT, which in a few left the potential's cell as it was.", "Without spin–orbit coupling, which lowers free atoms of Tl, Pb, Bi and Po, the cohesive energy is too high.", "A label such as I1 counts that element's sites, in the structure's order.", "The formation energy is relative to hcp Tl, α-Ga and solid I₂.", "Our list of phases has no other structure of this formula, so none was compared.", "Without spin–orbit coupling, the gap in r²SCAN+rVV10 of a halide of Tl or Pb is typically about 10% too narrow.", "With spin–orbit coupling a gap in r²SCAN+rVV10 is usually too narrow, so it needn't be nearer the real one than the gap without."], "structure": {"cell": {"a": 4.731, "c": 19.975}, "sites": [["Tl", "2a", 0, 0, 0], ["Ga", "4e", 0, 0, 0.3318], ["I", "2b", 0, 0, 0.5], ["I", "4e", 0, 0, 0.1733]], "relaxed_in": "r²SCAN+rVV10", "before_relaxation": {"source": "a calculated one from the Alexandria database", "space_group": "I4/mmm", "cell": {"a": 4.824, "c": 20.382}, "sites": [["Tl", "2a", 0, 0, 0], ["Ga", "4e", 0, 0, 0.3311], ["I", "2b", 0, 0, 0.5], ["I", "4e", 0, 0, 0.1734]]}}, "values": {"formation_energy_eV_per_atom": -0.4, "energy_above_hull_meV_per_atom": 137, "cohesive_energy_eV_per_atom": 2.53, "band_gap_eV": 1.79, "gap_is_direct": true, "least_direct_gap_eV": 1.79, "density_g_per_cm3": 5.38, "volume_Å3_per_atom": 37.26, "magnetic_order": "none", "formation_energy_with_spin_orbit_eV_per_atom": -0.367, "band_gap_with_spin_orbit_eV": 1.64, "least_direct_gap_with_spin_orbit_eV": 1.64, "dimensions_of_bonding": 3, "is_polar": false, "nearest_neighbours_Å": {"Ga–I": 3.17, "Tl–I": 3.35}, "neighbours": {"Tl": "6 I (4 at 3.35 and 2 at 3.46 Å) [TlI₆ octahedron]", "Ga": "6 I (1 at 3.17, 4 at 3.35 and 1 at 3.36 Å) [GaI₆ octahedron]", "I1": "4 Tl at 3.35 Å and 2 Ga at 3.36 Å", "I2": "5 Ga (1 at 3.17 and 4 at 3.35 Å) and 1 Tl at 3.46 Å"}, "lowest_mixture_of_other_formulas": [{"formula": "TlGaI3", "space_group": "P2_1/c", "share_of_atoms": 0.833, "formation_energy_eV_per_atom": -0.645, "structure_is_from": "Alexandria"}, {"formula": "Ga", "share_of_atoms": 0.167}], "energy_above_that_mixture_meV_per_atom": 137}, "notes_on_the_results": {"notes": ["Through its 6 I, Tl shares edges with 4 Tl and 8 Ga, and corners with 4 Tl (Tl–I–Tl 180°) and 2 Ga. Through its 6 I, Ga shares edges with 4 Tl and 8 Ga, and corners with 1 Tl and 5 Ga (Ga–I–Ga 176 to 180°).", "No moments survive from a start with parallel spins.", "The band gap is direct, at the zone-boundary point k = (0.5, 0, 0.5). Here k is in the reciprocal axes of the conventional cell."], "on_the_method": {"known_error": "On compounds with a large volume per atom in our tests, it missed measured formation enthalpies by 0.06 eV per atom and volumes by 1.7% on average. Its competing phases and elements may have used any of our builds. Put on one zero, their energies agreed within 0.13 meV per atom in nine of ten, but about one magnetic run in fifty ended in another state."}}, "run_times": {"relaxation_and_ground_state": ["The learned potential PET-MAD, first guess at the structure, which DFT may not use (6 atoms): 12 s on 4 vCPUs (Intel Xeon).", "Our DFT code, r²SCAN+rVV10 single point, 2 runs (6 atoms): 6 s (25 k-points) and 10 s (75 k-points, spin-polarised) on 4 vCPUs (Intel Xeon).", "Our DFT code, r²SCAN+rVV10 relaxation (6 atoms, 75 k-points, 7 steps): 30 s on 4 vCPUs (Intel Xeon).", "Our DFT code, r²SCAN+rVV10 relaxation (6 atoms, 243 k-points, 3 steps): 7 s on 16 vCPUs (Intel Xeon).", "Our DFT code, r²SCAN+rVV10 single point with band energies, 2 runs (6 atoms, 75 k-points): 10 s (bands at 18 k-points) and 14 s (bands at 50 k-points) on 4 vCPUs (Intel Xeon).", "Our DFT code, r²SCAN+rVV10+SOC single point with band energies (6 atoms, 25 k-points, bands at 7 k-points): 20 s on 4 vCPUs (Intel Xeon).", "Our DFT code, r²SCAN+rVV10+SOC single point with band energies (6 atoms, 25 k-points, with a search for the band edges over many further k-points): 9 s on 16 vCPUs (Intel Xeon).", "Together these used 11 vCPU-minutes."]}}